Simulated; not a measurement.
{"formula": "Zr3PtAl3", "space_group": "Cmcm", "property": "plasma frequency and Fermi velocity", "method": {"name": "r²SCAN", "program": "The DFT code and BoltzTraP2 26.3.1", "known_error": "In our tests on 28 metals, its plasma frequencies missed the measured ones by 13% in the median and were mostly too high, most of all in the magnets Fe and FeSn, at 1.7 and 2.6 times the measured."}, "notes": ["BoltzTraP2 interpolated the bands from 363 irreducible k-points. The sums over the Fermi surface are at 300 K, without spin–orbit coupling. The plasma frequency is Drude's, unscreened. All electrons are taken to have one mean free path λ, which isn't calculated. Correlations that make electrons heavier are left out."], "structure": {"cell": {"a": 3.544, "b": 10.66, "c": 13.947}, "sites": [["Zr", "4c", 0, 0.0059, 0.25], ["Zr", "8f", 0, 0.3044, 0.5946], ["Pt", "4a", 0, 0, 0], ["Al", "4c", 0, 0.2736, 0.25], ["Al", "8f", 0, 0.4137, 0.1018]], "relaxed_in": "r²SCAN", "starting_structure": "a calculated one from the Alexandria database"}, "values": {"plasma_frequency_eV": 3.65, "rms_fermi_velocity_1e5_m_per_s": 4.18, "resistivity_times_mean_free_path_1e-16_ohm_m2": 16.1, "lowest_plasma_frequency_eV": 2.03, "highest_plasma_frequency_eV": 5.41, "resistivity_times_mean_free_path_along_best_axis_1e-16_ohm_m2": 7.5, "resistivity_times_mean_free_path_along_worst_axis_1e-16_ohm_m2": 46.0}, "ground_state": {"method": "r²SCAN", "program": "dft", "energy_above_hull_meV_per_atom": 91, "magnetic_order": "none"}, "notes_on_the_results": {"notes": ["The plasma frequency is 5.41 eV along a, 2.58 along b and 2.03 along c, with a root mean square of 3.65. On their own k-mesh, these sums have 0.55 states per eV and atom at the Fermi level.", "The resistivity times λ is 7.50 × 10⁻¹⁶ Ω m² along a, 32.3 along b and 46.0 along c, with a harmonic mean of 16.1."]}, "run_times": {"this_property": ["r²SCAN single point with band energies, 5 runs (14 atoms, 192 k-points): from 14 s (bands at 172 k-points) to 23 s (bands at 320 k-points) on 16 vCPUs (AMD EPYC), summing to 91 s.", "BoltzTraP2, band interpolation and Boltzmann transport, 3 runs (14 atoms, 11 bands): from 3 s (68 irreducible k-points) to 4 s (363 irreducible k-points) on 4 vCPUs (AMD EPYC), summing to 11 s.", "Together these used 25 vCPU-minutes."]}}